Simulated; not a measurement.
{"formula": "Rb2Li2SiO4", "space_group": "P-1", "property": "point defect", "of": {"defect": "Si vacancy"}, "method": {"name": "HSE06 supercell at one k-point, with the atoms held where r²SCAN left them after a search in PBEsol, and corrected for its size", "program": "VASP 6.6.1, with our DFT code for the band gap and the permittivities, and pydefect 0.10.1 for the correction"}, "notes": ["Charges from +2 to −4 were calculated, in a supercell of 72 atoms whose images lie 10.3 Å apart. There, at one mean-value k-point, away from Γ, VASP relaxed 64 defect structures with PBEsol, and then, with r²SCAN, the best at each charge that the defect held. A relaxation stops, often at its first step in the second functional, once it is predicted to gain under 4 meV more in the first or 8 meV in the second, and that gain is counted. One that runs out of steps may have up to 50 meV left. The size correction (after Kumagai and Oba) uses a static permittivity of 7.0 to 9.9 by axis.", "Only the nearest neighbours are listed, so longer bonds may be left out.", "The remaining notes are on the crystal's structure and ground state.", "The gap in r²SCAN is typically 20 to 30% too narrow, by our tests."], "caution": "Some of these results are doubtful; see the notes after them.", "structure": {"cell": {"a": 5.458, "b": 5.634, "c": 8.672, "alpha": 83.65, "beta": 74.92, "gamma": 85.94}, "sites": [["Rb", "2i", 0.025, 0.1521, 0.2651], ["Rb", "2i", 0.2911, 0.7256, 0.0205], ["Li", "2i", 0.1971, 0.593, 0.4197], ["Li", "2i", 0.4287, 0.1857, 0.4387], ["Si", "2i", 0.3535, 0.3137, 0.72], ["O", "2i", 0.1398, 0.3581, 0.6128], ["O", "2i", 0.2298, 0.2057, 0.9023], ["O", "2i", 0.4196, 0.8663, 0.3807], ["O", "2i", 0.4994, 0.5598, 0.7191]], "relaxed_in": "r²SCAN", "starting_structure": "a calculated one from the Materials Project"}, "values": {"host_band_gap_eV": 5.73, "stable_charges": null, "transition_levels": [{"charges": "+2/+1", "above_valence_band_eV": 0.83, "below_conduction_band_eV": 4.9}, {"charges": "+1/0", "above_valence_band_eV": 1.64, "below_conduction_band_eV": 4.09}, {"charges": "0/-1", "above_valence_band_eV": null, "below_conduction_band_eV": null}, {"charges": "-1/-2", "above_valence_band_eV": null, "below_conduction_band_eV": null}, {"charges": "-2/-4", "above_valence_band_eV": null, "below_conduction_band_eV": null}]}, "ground_state": {"method": "r²SCAN", "program": "our DFT code", "energy_above_hull_meV_per_atom": 0, "magnetic_order": "none"}, "notes_on_the_results": {"notes": ["VASP then ran HSE06 on seven of the defect's structures and on the perfect cell, with the atoms held. Those are the states that were stable in r²SCAN or might become so, and the hybrid hasn't tested any other charge. The valence-band top is the perfect cell's highest level, moved by r²SCAN's step from its k-point to the true top, and the gap of 5.7 eV is HSE06's by our DFT code.", "A hybrid can put a charge's structures and spins in another order than r²SCAN does, and tends to favour bonds between anions. So any other one that r²SCAN had relaxed was to be repeated too, if by r²SCAN's differences of energy it would come within 0.2 eV of being stable in HSE06, or within 0.8 eV where it has more such bonds than r²SCAN's choice. That added two runs, at a charge of +2 and 0, but none of them changes the stable states.", "The level (+2/+1) lies 0.83 eV above the valence-band top and 4.90 eV below the conduction-band bottom. (+1/0) lies 1.64 eV above the valence-band top and 4.09 eV below the conduction-band bottom.", "At a charge of −4, one Rb atom nearby moves 1.4 Å towards the site, and then has 4 O at 2.65 to 3.18 Å, 3 Li at 3.01 to 3.12 Å and 1 Rb at 3.08 Å. At a charge of −2, one O atom nearby moves 2.3 Å, into the empty site, and then has 1 O at 1.49 Å. At a charge of −1, with one unpaired electron and 80% of the atoms' spin on two O, one O atom nearby moves 1.5 Å, and then has 1 O at 1.41 Å. At a charge of 0, one O atom nearby moves 1.6 Å, into the empty site, and then has 2 O at 1.44 to 1.49 Å. At a charge of +1, with one unpaired electron and 72% of the atoms' spin on two O, one O atom nearby moves 2.2 Å, into the empty site, and then has 1 O at 1.43 Å, while one other O atom moves 1.7 Å, and 4 atoms have between them formed 2 O–O bonds of 1.42 Å.", "At a charge of +1, HSE06 leaves a force of 1.0 eV/Å, net of any in the perfect cell, on an atom, so that state might gain up to some tenths of an eV by relaxing.", "At a charge of +2 and −2 at least one starting structure didn't settle, or rearranged the whole cell, and is left out. At a charge of −2 or above, the vacancy's holes can bond the anions around it in many ways. So further starting structures brought those anions together, or moved one towards the empty site. The most promising new structures, if any, were also relaxed in r²SCAN, and count where it finds them clearly lower. A still lower one isn't ruled out.", "The study in r²SCAN has these doubts, which the hybrid hasn't tested. With the Fermi level at the conduction-band bottom, Li on Si's site and a distant vacancy of Li together cost 3.1 eV less, so there this vacancy may turn into such a pair.", "The charge −1 is stable by only 0.05 eV, which is within this method's error, so it may not be stable at all. In the study in r²SCAN, the last hole at a charge of +2 is bound hardly more deeply, if at all, than one that traps itself in the perfect crystal, which gains 0.89 eV with its self-interaction avoided. So it may belong or pass to the host, and that charge may not be stable. HSE06 often makes so wide a gap too narrow, by a few tenths of an eV or, in the widest, by over 2 eV, so levels may lie further from one edge or both than is given, and one just inside the true gap may be missed.", "Separate calculations, on this crystal or similar ones, suggest that, at a charge of −2, −3 or −4, the vacancy may have a lower structure than this search found. So the values that this is estimated to change most aren't given, and others may be off by some tenths of an eV. The other values and notes are for the structures that were found, which may persist behind a barrier that wasn't calculated."], "on_the_method": {"known_error": "This sort of defect wasn't checked systematically, but donors' levels deeper than 0.1 eV were 0.3 eV from measured ones on average, and anion vacancies' 0.5 eV."}}, "run_times": {"this_property": ["Our DFT code, r²SCAN single point (18 atoms, 36 k-points): 9 s on 4 vCPUs (Intel Xeon).", "Our DFT code, HSE06 single point with band energies (18 atoms, 24 k-points, bands at 1 k-point): 49 s on 16 vCPUs (AMD EPYC).", "Our DFT code, r²SCAN single point with band energies (18 atoms, 84 k-points, bands at 4 k-points): 8 s on 16 vCPUs (Intel Xeon).", "Our DFT code, r²SCAN DFPT Γ-point phonons, permittivity and Born charges with their ground state (18 atoms, 36 k-points, further k-points of its own for the field's response): 1.7 min on 4 vCPUs (Intel Xeon 6975P-C).", "pydefect, finite-size charge corrections, 58 runs: 2 to 4 s each on 4 vCPUs, summing to 2.2 min.", "Its runs, timed or not, include those on the perfect crystal, and the semilocal search for the defect's structures."]}}